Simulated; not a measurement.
{"formula": "SmRu2", "space_group": "P6_3/mmc", "property": "orbital make-up of the electronic states", "method": {"name": "r²SCAN, with Löwdin's projections of the states", "program": "our DFT code", "known_error": "In our tests on 61 crystals, our DFT code and VASP agreed within 0.05 eV on a centre and 1 point on a share nine times in ten, but another choice of orbitals often changes a share by 10 to 60% of itself, and typically moves a centre by 0.1 eV, or by 0.3 for an early metal's d and 0.7 for a metal's p."}, "notes": ["Our DFT code projects the states on free atoms' orbitals, made orthogonal by Löwdin's method, and our own script averages over energy, so counts and shares are approximate.", "A shell's centre is the mean energy of the middle 80% of its filled states, over all its element's atoms, and its marks are the means around their 10% and 90% points. Its count includes its share of the bonds, so a formally empty shell has one too.", "Energies are from the Fermi level, and states are counted down to −12 eV, or −17 for Sm 5d. A shell may have gaps between its marks, so its centre is a mean and needn't be a level. Weight in a distant band can pull a mark far out, and the centre too.", "Densities of states are of both spins, and are converged to about 5%, except beside narrow peaks and in dips. Those at the Fermi level are averaged over about 0.1 eV, so beside a steep edge they take in its tail.", "The rest of the states lies in shells that aren't named, such as most elements' outer s, or in no orbital, as between the atoms. Most metals' empty p shells aren't projected on, so their neighbours' counts and shares take in part of that weight.", "The d shell of Sm is wide enough to take in part of the neighbours' states, so its weight in the filled states and at the Fermi level can be too high.", "The remaining notes are on the crystal's structure and ground state.", "Sm is calculated as trivalent, with its 4f electrons held in the core, so their moment and levels are left out. Its PAW file is pslibrary's, regenerated with an added f projector that was set by agreement with VASP."], "caution": "The crystal's structure or ground state is in some doubt; see the notes after the results.", "structure": {"cell": {"a": 5.261, "c": 9.059}, "sites": [["Sm", "4f", "1/3", "2/3", 0.0668], ["Ru", "2a", 0, 0, 0], ["Ru", "6h", 0.8306, 0.6612, 0.25]], "relaxed_in": "r²SCAN", "starting_structure": "a calculated one from the Materials Project"}, "values": {"filled_shells": {"Sm 5d": {"electrons_per_atom": 2.2, "centre_eV": -2.34, "lower_mark_eV": -4.1, "upper_mark_eV": -0.6}, "Ru 4d": {"electrons_per_atom": 7.2, "centre_eV": -2.38, "lower_mark_eV": -4.2, "upper_mark_eV": -0.5}}, "states_at_the_fermi_level_per_eV_per_atom": 0.97, "mean_states_per_eV_per_atom_in_ranges_from_the_fermi_level": {"−1.5 to 0 eV": 1.19, "−0.3 to 0 eV": 1.04, "0 to 0.3 eV": 0.86, "0 to 1.5 eV": 0.85}, "shares_at_the_fermi_level_percent": {"Ru 4d": 80, "Sm 5d": 12, "the rest": 8}, "states_at_the_fermi_level_per_eV_per_atom_of_its_element": {"Sm 5d": 0.35, "Ru 4d": 1.17}}, "ground_state": {"method": "r²SCAN", "program": "our DFT code", "energy_above_hull_meV_per_atom": 0, "magnetic_order_without_4f_moments": "antiferromagnetic", "kind_of_order_is_decided_in_this_method": false}, "notes_on_the_results": {"notes": ["Within 1.5 eV of the Fermi level the density of states, per eV and atom and averaged over about 0.1 eV, is highest (1.35) at −0.60 eV. Within 1.5 eV of the Fermi level it is lowest (0.31) at +0.80 eV.", "The remaining notes are on the crystal's structure and ground state.", "Learned potentials relaxed some other structures of this formula and put them higher, and DFT didn't calculate them, so one may still be lower.", "The magnetic order is undecided, since the lowest states are too close to rank with confidence. DFT often gives a metal weak moments, outside its 4f shells, that the real one lacks, so this one's may not be real.", "The ground state leaves out spin–orbit coupling, which is strong on Ru, and can change or remove the moments, and with them the order and any gap."]}, "run_times": {"this_property": ["Our DFT code, r²SCAN single point with density of states (12 atoms, 256 k-points, 1,800-point k-mesh for the density of states, spin-polarised): 1.9 min on 16 vCPUs (AMD EPYC)."]}}